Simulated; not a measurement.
{"formula": "K3GdF6", "space_group": "P2_1/c", "property": "electronic permittivity and Born charges", "method": {"name": "HSE06 perturbation theory, with the ions held, on the structure from r²SCAN, in its magnetic order", "program": "dft", "known_error": "In our tests of HSE06 on 15 magnetic insulators, beside four in which it gave no value or didn't finish, the electronic permittivity was typically 6% from the measured one, and no crystal's mean error was much over 10%, except in two compounds of Eu, whose values were 20 and 51% too high."}, "notes": ["The indices and the reflectance, at normal incidence, hold well below the gap and above the vibrations, and the polarisability is by Clausius and Mossotti's relation. A single permittivity is a mean over directions, and the single index and the reflectance follow from the mean electronic permittivity. The principal indices are listed lowest first, and the birefringence is their spread.", "Tensors have x along a and y in the plane of a and b, and a Born tensor is that of the atom at its site's listed position, with a row for each direction of the field. An element's sites are numbered in the structure's order.", "The structure's stability wasn't tested in HSE06.", "The remaining notes are on the crystal's structure and ground state.", "The gap of a halide in r²SCAN is typically 25 to 35% too narrow, by our tests.", "r²SCAN can choose the wrong magnetic order, or give one to a crystal that really has none."], "caution": "The crystal's structure or ground state is in some doubt; see the notes after the results.", "structure": {"cell": {"a": 6.335, "b": 6.612, "c": 10.871, "beta": 124.03}, "sites": [["K", "2a", 0, 0, 0], ["K", "4e", 0.2208, 0.0566, 0.7422], ["Gd", "2d", 0.5, 0, 0.5], ["F", "4e", 0.1645, 0.1798, 0.4474], ["F", "4e", 0.2467, 0.7296, 0.4203], ["F", "4e", 0.3984, 0.0671, 0.2728]], "relaxed_in": "r²SCAN", "starting_structure": "a calculated one from the Materials Project"}, "values": {"electronic_permittivity": 1.92, "refractive_index": 1.38, "principal_refractive_indices": [1.38, 1.384, 1.388], "birefringence": 0.008, "reflectance_below_the_gap": 0.026, "electronic_polarisability_Å3_per_formula_unit": 10.5, "electronic_permittivity_tensor": [[1.92, 0, 0.01], [0, 1.92, 0], [0.01, 0, 1.91]], "born_charges_e": [{"site": "K1", "mean": 1.19, "tensor": [[1.17, 0.05, -0.04], [0.01, 1.23, 0.04], [0.04, 0.06, 1.17]]}, {"site": "K2", "mean": 1.15, "tensor": [[1.17, 0.03, 0.03], [0.04, 1.18, 0], [0, 0.03, 1.11]]}, {"site": "Gd", "mean": 3.43, "tensor": [[3.51, 0.05, 0.09], [0.03, 3.36, -0.09], [0.06, -0.06, 3.44]]}, {"site": "F1", "mean": -1.16, "tensor": [[-1.41, 0.35, -0.12], [0.35, -1.15, 0.07], [-0.12, 0.06, -0.92]]}, {"site": "F2", "mean": -1.16, "tensor": [[-1.1, -0.32, -0.14], [-0.32, -1.42, -0.23], [-0.14, -0.23, -0.95]]}, {"site": "F3", "mean": -1.15, "tensor": [[-1.0, 0.02, 0.21], [0.02, -0.9, 0.16], [0.21, 0.15, -1.55]]}]}, "ground_state": {"method": "r²SCAN", "program": "dft", "energy_above_hull_meV_per_atom": 33, "magnetic_order": "ferromagnetic", "kind_of_order_is_decided_in_this_method": false}, "notes_on_the_results": {"notes": ["The remaining notes are on the crystal's structure and ground state.", "The magnetic order is undecided, since the lowest states are too close to rank with confidence."]}, "run_times": {"this_property": ["HSE06 single point (20 atoms, 8 k-points, spin-polarised): 27 s on 16 vCPUs (AMD EPYC).", "HSE06 DFPT permittivity and Born charges with their ground state (20 atoms, 8 k-points, spin-polarised): 4.0 min on 32 vCPUs (AMD EPYC).", "Together these used 2.3 vCPU-hours."]}}